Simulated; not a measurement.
{"material": "amorphous Si₆₁Y₃₉ oxynitride with 20% N", "nominal_atomic_percent": {"N": 12.43, "O": 49.71, "Si": 23.1, "Y": 14.77}, "how_its_cells_were_made": "The learned potential PET-MAD-S 1.6 cooled 6 melts of about 102 atoms (starting temperature 3900 to 4300 K) at 85 to 94 K/ps, with its pressure corrected to DFT's, to 45% of their starting temperature, and then to 300 K in a few ps. VASP, in r²SCAN+rVV10 without spin, then relaxed each glass's atoms and volume at 0 K. Springs kept the hot anions from pairing. So fast a quench leaves more disorder than a real glass has, and the composition may really crystallise or unmix.", "cell": "Number 6 of 6. One cell's values scatter about the glass's.", "atoms_in_the_cell": {"N": 13, "O": 51, "Si": 24, "Y": 15}, "structure": {"method": "A learned potential's quench, last relaxed in r²SCAN+rVV10 by our DFT code.", "cubic_cell_side_angstrom": 11.074, "positions_angstrom": {"N": [[0.33, 7.68, 8.09], [6.9, 9.94, 9.7], [0.18, 1.85, 7.34], [1.87, 1.52, 5.18], [5.45, 0.68, 6.96], [10.26, 10.54, 2.77], [5.14, 2.1, 9.27], [8.0, 5.16, 7.88], [0.42, 4.92, 7.67], [4.66, 3.51, 6.82], [8.8, 4.81, 10.61], [3.04, 7.27, 1.25], [0.35, 6.78, 0.81]], "O": [[0.54, 9.81, 5.23], [8.84, 9.66, 4.64], [3.86, 0.72, 3.55], [9.24, 6.83, 2.72], [7.22, 6.92, 9.69], [2.49, 3.1, 2.99], [5.96, 7.62, 4.61], [1.52, 0.86, 2.51], [2.31, 9.32, 7.69], [5.72, 4.66, 9.35], [8.7, 10.98, 0.37], [9.86, 1.48, 9.55], [9.52, 2.41, 0.96], [7.68, 4.27, 1.87], [5.47, 0.61, 0.3], [5.66, 2.06, 4.7], [2.14, 4.6, 0.86], [3.49, 8.95, 4.97], [9.37, 8.75, 10.0], [5.62, 6.54, 1.12], [0.82, 7.07, 3.43], [10.23, 1.02, 4.89], [10.36, 6.24, 5.54], [4.4, 10.48, 9.27], [3.27, 3.98, 9.03], [6.56, 1.0, 2.69], [4.67, 4.91, 3.47], [1.32, 9.41, 1.53], [9.41, 3.84, 6.27], [7.75, 8.79, 1.05], [0.53, 3.61, 5.33], [9.14, 0.05, 7.47], [4.96, 9.25, 0.58], [5.37, 9.11, 6.69], [2.97, 1.13, 7.86], [7.22, 2.79, 6.65], [5.83, 10.23, 4.32], [4.98, 3.24, 0.75], [0.28, 10.49, 8.79], [2.77, 6.01, 5.03], [1.72, 8.7, 10.21], [2.69, 6.6, 7.48], [5.57, 6.45, 7.54], [7.22, 5.11, 5.2], [0.01, 4.77, 2.49], [7.3, 2.48, 10.94], [0.18, 0.61, 0.5], [1.76, 5.98, 9.8], [8.2, 8.14, 6.89], [0.22, 3.99, 10.59], [4.42, 7.21, 10.1]], "Si": [[6.64, 5.86, 8.62], [5.47, 0.66, 3.81], [10.44, 0.62, 8.17], [1.07, 9.07, 8.75], [5.72, 2.22, 6.35], [10.74, 4.78, 6.13], [0.26, 1.93, 5.64], [7.85, 4.28, 6.45], [5.72, 2.13, 10.87], [10.79, 6.4, 2.44], [4.48, 0.8, 8.36], [8.33, 3.6, 0.53], [0.54, 10.76, 1.86], [8.18, 9.52, 10.71], [4.55, 7.68, 0.61], [1.3, 6.29, 8.25], [1.62, 8.04, 0.67], [9.76, 1.06, 0.05], [5.12, 8.91, 5.11], [4.76, 3.59, 8.52], [2.48, 1.62, 3.61], [0.94, 5.37, 11.06], [10.3, 10.45, 4.47], [5.48, 10.31, 10.53]], "Y": [[7.81, 6.47, 0.8], [9.78, 3.75, 8.9], [2.65, 10.74, 6.11], [2.57, 5.5, 3.0], [4.15, 8.09, 8.22], [8.04, 10.31, 2.59], [9.21, 7.23, 8.48], [8.3, 7.25, 4.93], [4.86, 5.67, 5.51], [2.18, 3.15, 7.26], [7.3, 10.12, 7.4], [0.71, 2.98, 1.54], [1.39, 7.62, 5.49], [5.94, 3.47, 2.77], [3.97, 5.14, 10.86]]}}, "density": {"method": "The volume that VASP's r²SCAN+rVV10 gave after the learned potential's quench.", "known_error": "It was 4% from the measured density (root mean square) in 45 oxide glasses and dense films.", "g_per_cm3": 3.67}, "thermal_conductivity": {"method": "Calculated by the harmonic theory of Allen and Feldman, in r²SCAN+rVV10 without spin, by our plane-wave PAW DFT code. That relaxed the cell's atoms again at its volume, to 0.003 eV/Å, and found its force constants by perturbation theory, at 500 eV and Γ. They were interpolated to 4×4×4 wavevectors, with the long-ranged forces of the Born charges. A mode's diffusivity sums its couplings to the others by the heat flux, and we gave that sum's delta function a Gaussian's standard deviation of 1.3 meV, which is four spacings of the lower half of the modes. The modes have Bose–Einstein statistics, and the structure is frozen at every temperature. Anharmonicity, the long free paths of sound waves, any electrons' heat and a film's interfaces are left out.", "known_error": "It usually reads low, and it failed its check on films. For about 55 bulk oxide glasses at room temperature, it gave a median 0.8 of the measured value, and 0.65 to 1.1 for eight in ten. About a quarter of those were measured as diffusivities, which we multiplied by our own heat capacities. For 19 oxide and nitride films the median was 0.8 too, but that range was 0.5 to 1.6, and it predicted the changes between one laboratory's films no better than assuming none. In–Zn and In–Ga–Zn oxides read 0.45 to 0.75, and no oxide of Hf or Zr could be checked. Other temperatures are nearly unchecked, and the cold values can be much lower still, as Si₃N₄'s was at 100 K.", "at_300_k_w_per_m_k": 0.775, "along_x_y_and_z_at_300_k_w_per_m_k": [0.745, 0.843, 0.737], "by_temperature_w_per_m_k": {"100 K": 0.397, "150 K": 0.545, "200 K": 0.648, "250 K": 0.721, "300 K": 0.775, "400 K": 0.848, "500 K": 0.893, "600 K": 0.922}}, "dielectric_response": {"method": "Perturbation theory in r²SCAN+rVV10 by our DFT code, on a shifted 2×2×2 mesh, with the ions' part from the harmonic modes at Γ. One soft mode can dominate that part in a cell.", "known_error": "These weren't themselves checked against measurements. In 356 oxide cells both constants were a median 2% above those of a method in VASP, whose static constant erred by about 25% against measured oxides. That one was 1.6 to 1.8 times too high for five of nine films with much La or Zr, and only 0.4 to 0.6 of the four highest measured constants, those of Nb₂O₅, SrTa₂O₆, LaLuO₃ and a bismuth borate.", "electronic_dielectric_constant": 3.24, "static_dielectric_constant": 10.0, "mean_born_charges_e": {"N": -2.26, "O": -2.0, "Si": 3.18, "Y": 3.66}}, "run_times": ["r²SCAN+rVV10 relaxation, perturbation theory with a field and Allen–Feldman sums in our DFT code (103 atoms): 451 s on 16 vCPUs (AMD EPYC)."]}